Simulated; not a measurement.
{"formula": "Ag2HgRuF8", "space_group": "P2/m", "property": "effective masses", "method": {"name": "r²SCAN without spin–orbit coupling or phonons, as the bare bands' conductivity masses, averaged over each edge's carriers at 300 K", "program": "The DFT code and BoltzTraP2 26.3.1"}, "notes": ["A carrier's mass is the harmonic mean over directions.", "The distance to the next band is the least at one k-point, among the states within 0.1 eV of the edge.", "Spin–orbit coupling on its heavy atoms can change the masses markedly.", "The moments are held in their order, which a real crystal may have lost at 300 K. Another order, even of nearly the same energy, can halve or double a heavy mass.", "Values are capped at 50 mₑ. A heavier mass is only rough, and the interpolation's noise can make it far too light.", "The remaining notes are on the crystal's structure and ground state.", "The magnetic orders were compared without spin–orbit coupling, which is strong on Ru, and can change which is lowest.", "r²SCAN can choose the wrong magnetic order, or give one to a crystal that really has none."], "caution": "Some of these results are doubtful; see the notes after them.", "structure": {"cell": {"a": 4.793, "b": 7.353, "c": 5.285, "beta": 92.59}, "sites": [["Ag", "2i", 0, 0.2575, 0], ["Hg", "1g", 0.5, 0, 0.5], ["Ru", "1h", 0.5, 0.5, 0.5], ["F", "2m", 0.163, 0, 0.2459], ["F", "2n", 0.1716, 0.5, 0.2883], ["F", "4o", 0.362, 0.3035, 0.7101]], "relaxed_in": "r²SCAN", "starting_structure": "a calculated one from the Alexandria database"}, "values": {"electron_mass_mₑ": "over 50", "electron_masses_by_direction_mₑ": {"along b": "over 50", "at 11° from [101]": "over 50", "at 17° from [10−1]": "over 50"}, "electron_density_of_states_mass_mₑ": 27, "effective_density_of_conduction_states_at_300_K_per_cm3": 3.5e+21, "distance_to_the_next_conduction_band_of_its_spin_eV": 0.05, "hole_mass_mₑ": 20, "hole_masses_by_direction_mₑ": {"along b": 13, "along [101]": 24, "at 5° from [10−1]": 34}, "hole_density_of_states_mass_mₑ": 13, "effective_density_of_valence_states_at_300_K_per_cm3": 1.2e+21, "distance_to_the_next_valence_band_of_its_spin_eV": 0.48}, "ground_state": {"method": "r²SCAN", "program": "dft", "energy_above_hull_meV_per_atom": 14, "magnetic_order": "antiferromagnetic"}, "notes_on_the_results": {"notes": ["Electrons: 160 mₑ along b, 180 at 11° from [101] and 420 at 17° from [10−1], with a harmonic mean of 210. Their density-of-states mass, with all bands and valleys, is 26.9 mₑ. At the edge's own wavevector, the next band of its spin lies 0.09 eV higher. Among the states within 0.1 eV of the edge, that vertical distance falls to about 0.05 eV.", "The gap of these bands, 0.74 eV, is well under HSE06's, 2.41, so their edges may be other states than the real ones, or have other shapes.", "The magnetic cell is twice as large as the crystal's primitive cell. That folds the bands, so the next band can be the same one, brought from another wavevector.", "The remaining notes are on the crystal's structure and ground state.", "Without a U, the gap in r²SCAN of a compound with moments on an open d shell can be several times too narrow."], "on_the_method": {"known_error": "We have no test on magnets or on bands as narrow as its electrons' and holes', whose masses depend strongly on the functional, and whose real carriers often hop as small polarons."}}, "run_times": {"this_property": ["r²SCAN single point with band energies, 5 runs (24 atoms, 112 k-points, spin-polarised): from 18 s (bands at 2 k-points) to 2.3 min (bands at 320 k-points) on 16 vCPUs, summing to 7.6 min.", "BoltzTraP2, band interpolation and Boltzmann transport (24 atoms, 8 bands, 180 irreducible k-points): 4 s on 4 vCPUs (Intel Xeon).", "Together these used 2.0 vCPU-hours."]}}